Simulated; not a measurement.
{"formula": "In3AlSb4", "space_group": "I-42m", "property": "point defect", "of": {"defect": "Er on In's site", "site": ["In", "2a", 0, 0, 0]}, "method": {"name": "r²SCAN+rVV10 supercell at one k-point, searched from several starting structures in PBEsol, corrected for its size, and set against HSE06's band edges, with the 4f electrons of Er held in the core, as many as Er³⁺ has", "program": "VASP 6.6.1, with our DFT code for the band edges and the permittivity, and pydefect 0.10.1 for the correction", "known_error": "This sort of defect wasn't checked systematically, but donors' levels deeper than 0.1 eV were 0.4 eV from measured ones on average, and anion vacancies' 0.6 eV; any level at which the 4f shell of Er gains or loses an electron is missing, and so is any charge that needs one; formation energies were 0.5 eV off for Schottky and Frenkel pairs, nearly all in halides, and a like calculation of neutral oxygen vacancies was 0.8 eV off."}, "notes": ["Charges from +2 to −4 were calculated, in a supercell of 48 atoms whose images lie 12.0 Å apart. There, at one mean-value k-point, away from Γ, VASP relaxed 26 defect structures with PBEsol, and then, with r²SCAN+rVV10, the best at each charge that the defect held. A relaxation stops, often at its first step in the second functional, once it is predicted to gain under 4 meV more in the first or 8 meV in the second, and that gain is counted. One that runs out of steps may have up to 50 meV left. The size correction (after Kumagai and Oba) uses a static permittivity of 15.1 to 15.2 by axis. Of two sites it is on the one that is lowest at a charge of 0, by 0.07 eV in PBEsol. Its other charges were started only there, and on another site its levels may differ.", "The 4f electrons of Er are held in the core, so any band edge, level or trapping that they would bring is left out.", "An electron that might trap itself beside it wasn't sought. Only the nearest neighbours are listed, so longer bonds may be left out.", "The remaining notes are on the crystal's structure and ground state.", "Without spin–orbit coupling, a narrow gap in r²SCAN+rVV10 of a compound of Sb, Te, Hg or Tl can be too wide as well as too narrow.", "With spin–orbit coupling a gap in r²SCAN+rVV10 is usually too narrow, so it needn't be nearer the real one than the gap without."], "caution": "Some of these results are doubtful; see the notes after them.", "structure": {"cell": {"a": 6.425, "c": 12.845}, "sites": [["In", "2a", 0, 0, 0], ["In", "4d", 0, 0.5, 0.25], ["Al", "2b", 0, 0, 0.5], ["Sb", "8i", 0.2395, 0.2395, 0.3792]], "relaxed_in": "r²SCAN+rVV10", "starting_structure": "a guess, made by putting other elements into another crystal's structure, and relaxing or resizing it with learned potentials"}, "values": {"host_band_gap_eV": 0.83, "stable_charges": [0], "transition_levels": [], "formation_energy_with_fermi_level_at_valence_band_top_eV": {"0": 1.61, "-1": 3.26}, "formation_energy_with_fermi_level_in_mid_gap_eV": 1.61, "growth_for_these_energies": {"favours_the_defect": "most", "chemical_potentials_from_elements_at_0_K_eV": {"Er": -2.69, "In": -0.4}, "in_equilibrium_with": ["solid InSb from the Materials Project", "solid ErSb from the Materials Project"]}}, "ground_state": {"method": "r²SCAN+rVV10", "program": "our DFT code", "energy_above_hull_meV_per_atom": 1, "magnetic_order": "none"}, "notes_on_the_results": {"notes": ["Aligned by the mean electrostatic potential, HSE06's valence-band top lies 0.15 eV below r²SCAN+rVV10's, and its conduction-band bottom 0.10 eV above r²SCAN+rVV10's, whose gap is 0.59 eV with the supercell's settings. These values leave out spin–orbit coupling, which narrows the ground state's gap by 0.22 eV. Unless it is said below, a deep level stays put while those edges move, so its depth changes by that edge's shift.", "The defect is neutral at every Fermi level, with no level in the gap.", "At a charge of 0, it has 4 Sb at 2.92 Å, where In had 4 Sb at 2.83 Å.", "With the Fermi level at the valence-band top, the formation energy is 5.26 eV at a charge of −2, 7.04 eV at −3 and 8.77 eV at −4. By these runs those charges are never stable, and in a larger cell the defect may not keep them."]}, "run_times": {"this_property": ["Our DFT code, r²SCAN single point, 2 runs (8 atoms): 7 s (32 k-points) and 11 s (147 k-points) on 4 vCPUs (AMD EPYC).", "Our DFT code, r²SCAN single point with band energies, 3 runs (8 atoms): from 11 s (5×5×5 k-mesh, bands at 3 k-points) to 20 s (5×5×5 k-mesh, bands at 61 k-points) on 4 vCPUs, summing to 48 s.", "Our DFT code, HSE06 single point with band energies (8 atoms, 75 k-points, bands at 1 k-point): 52 s on 16 vCPUs (AMD EPYC).", "Our DFT code, r²SCAN DFPT Γ-point phonons, permittivity and Born charges with their ground state (8 atoms, 147 k-points, further k-points of its own for the field's response): 71 s on 16 vCPUs (AMD EPYC).", "pydefect, finite-size charge corrections, 25 runs: 2 to 4 s each on 4 vCPUs, summing to 59 s.", "Its runs, timed or not, include those on the perfect crystal, and any on an element, but not those behind its hull of competing phases."]}}